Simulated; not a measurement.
{"formula": "TlRuTeO6", "space_group": "P312", "property": "band gap", "method": {"name": "HSE06, without phonons or spin–orbit coupling", "program": "dft", "known_error": "In our one test on a magnet of a 4d or 5d metal HSE06's gap was about 2 eV wider than the measured one, and in 44 magnetic insulators of 3d metals it missed by 0.7 eV on average."}, "notes": ["Whether the gap is direct is judged in the zone of the magnetic cell, which is twice as large as the crystal's primitive cell and folds its bands.", "Spin–orbit coupling, which is left out, may change this gap.", "The remaining notes are on the crystal's structure and ground state.", "The magnetic orders were compared without spin–orbit coupling, which is strong on Ru, and can change which is lowest.", "r²SCAN can choose the wrong magnetic order, or give one to a crystal that really has none."], "caution": "The crystal's structure or ground state is in some doubt; see the notes after the results.", "structure": {"cell": {"a": 5.202, "c": 6.176}, "sites": [["Tl", "1a", 0, 0, 0], ["Ru", "1d", "1/3", "2/3", 0.5], ["Te", "1f", "2/3", "1/3", 0.5], ["O", "6l", -0.0015, 0.3789, 0.6748]], "relaxed_in": "r²SCAN", "starting_structure": "a calculated one from the Alexandria database"}, "values": {"band_gap_eV": 1.38, "gap_type": "direct", "least_direct_gap_eV": 1.38, "band_gap_with_spin_orbit_eV": null}, "ground_state": {"method": "r²SCAN", "program": "dft", "energy_above_hull_meV_per_atom": 24, "band_gap_eV": 0.73, "band_gap_with_spin_orbit_eV": 0.72, "magnetic_order": "antiferromagnetic", "kind_of_order_is_decided_in_this_method": false}, "notes_on_the_results": {"notes": ["HSE06 with spin–orbit coupling isn't set up here for magnets. The change that the coupling makes in r²SCAN would leave a gap of 1.37 eV, but what it does to this partly filled shell there needn't hold in HSE06.", "The remaining notes are on the crystal's structure and ground state.", "The magnetic order is undecided, since the states that were compared may fill their orbitals differently."]}, "run_times": {"this_property": ["HSE06 single point with band energies (18 atoms, 36 k-points, bands at 5 k-points, spin-polarised): 78 s on 16 vCPUs (AMD EPYC)."]}}